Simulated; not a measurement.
{"formula": "Cd3P2", "space_group": "P4_2/nmc", "property": "relaxed structure and ground state", "method": {"name": "rVV10", "program": "VASP 6.6.1", "in_general": "The crystal is relaxed with density functional theory in VASP, a plane-wave PAW code, using rVV10, a nonlocal van der Waals functional, with spin. DFT starts from a learned potential's guess (PET-MAD or PET-OMat) where that lies near the starting structure, and from the starting structure too where the guess goes far. A few collinear magnetic orders are tried wherever a moment survives, and the relaxation keeps the starting symmetry unless such an order lowers it. All this is at 0 K, for perfectly ordered crystals, without zero-point energy, spin–orbit coupling or a Hubbard U. VASP gives the energies, forces and stresses, and our own optimiser moves the atoms and the cell, with the stress corrected for the finite cutoff.", "caveats": ["This is the tetragonal Cd₃P₂, of the Zn₃P₂ type. It has also been described as cubic."]}, "structure": {"origin_choice": 2, "cell": {"a": 8.903, "c": 12.523}, "sites": [["Cd", "8g", 0.25, 0.0412, 0.134], ["Cd", "8g", 0.25, 0.5076, 0.4037], ["Cd", "8g", 0.25, 0.5358, 0.8489], ["P", "4c", 0.75, 0.25, 0.0107], ["P", "4d", 0.25, 0.25, 0.4925], ["P", "8f", 0.0083, 0.9917, 0.25]], "relaxed_in": "rVV10", "starting_structure": "a calculated one from the Materials Project", "before_relaxation": {"space_group": "P4_2/nmc", "origin_choice": 2, "cell": {"a": 8.803, "c": 12.35}, "sites": [["Cd", "8g", 0.25, 0.0389, 0.1323], ["Cd", "8g", 0.25, 0.5069, 0.4002], ["Cd", "8g", 0.25, 0.5353, 0.8505], ["P", "4c", 0.75, 0.25, 0.0078], ["P", "4d", 0.25, 0.25, 0.4909], ["P", "8f", 0.0075, 0.9925, 0.25]]}}, "values": {"volume_Å3_per_atom": 24.82, "density_g_per_cm3": 5.34, "formation_energy_eV_per_atom": -0.048, "band_gap_eV": 0.0, "magnetic_order": "none"}, "notes_on_the_results": {"notes": ["Relaxed Cd₃P₂: space group P4_2/nmc, 40 atoms in the primitive cell, 24.82 Å³ per atom, 5.34 g/cm³", "Neighbours: Cd1 has 4 P (1 at 2.57, 2 at 2.63 and 1 at 3.16 Å) [CdP₄ tetrahedron, uneven bonds, angles 100 to 120°]. Cd2 has 4 P (1 at 2.54, 1 at 2.55 and 2 at 2.89 Å, the nearest two 122° apart) [CdP₄ tetrahedron, uneven bonds, angles 96 to 122°]. Cd3 has 4 P (1 at 2.59, 2 at 2.64 and 1 at 3.12 Å) [CdP₄ tetrahedron, uneven bonds, angles 99 to 121°]. P1 has 6 Cd (2 at 2.54, 2 at 2.59 and 2 at 3.16 Å). P2 has 6 Cd (2 at 2.55, 2 at 2.57 and 2 at 3.12 Å). P3 has 6 Cd (2 at 2.63, 2 at 2.64 and 2 at 2.89 Å). The shortest Cd–Cd distance is 3.41 Å.", "Formation energy: −0.048 eV per atom, from hcp Cd (space group P6_3/mmc) and black P (space group Cmce; measured enthalpies usually start from red P or else from white P, which lies higher).", "Magnetism: no moments. No lower state came from starting with parallel spins.", "Band gap (rVV10): none, or under 0.05 eV, as the valence and conduction bands touch or nearly do. The density of states at the Fermi level, averaged over about 0.1 eV, is under 0.02 per eV per atom."]}, "run_times": {"this_calculation": ["The learned potential PET-MAD, first guess at the structure, which DFT may not use (40 atoms): 13 s on 4 vCPUs (AMD EPYC).", "VASP, rVV10 single point, 4 runs (40 atoms): from 2.4 min (4 k-points, spin-polarised, light settings) to 9.0 min (36 k-points, spin-polarised, light settings) on 32 vCPUs, summing to 21 min.", "The learned potential PET-OMat, finite-difference Hessian to precondition DFT's relaxation (40 atoms): 10 s on 4 vCPUs (Intel Xeon).", "VASP, rVV10 relaxation (40 atoms, 36 k-points, 4 steps): 17 min on 32 vCPUs (Intel Xeon).", "VASP, rVV10 single point with band energies (40 atoms, 64 k-points, bands at 100 k-points): 40 min on 32 vCPUs (Intel Xeon).", "Together these used 42 vCPU-hours."]}}